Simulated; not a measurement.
{"material": "amorphous Ca₀.₈Zr₀.₂O₁.₂ on GaN", "family": "amorphous insulators on GaN and silicon carbide", "design": {"channel": "GaN", "host": "Ca", "guest": "Zr", "share": 0.2, "nitrogen": 0}, "what": "one periodic stack of amorphous Ca₀.₈Zr₀.₂O₁.₂ and GaN(0001), with two interfaces", "formula": "Ca40Ga120Zr10H18N120O69", "method": "Quenched from the melt with the learned potential PET-MAD, and partly relaxed in r²SCAN with the channel's inner planes held. The barriers use this stack's line-up, HSE06 edges for the channel, and dielectric-dependent PBE0 edges for the vibrating glass. The channel is two mirrored halves, whose backs are capped with hydrogen and face each other across a gap.", "check_against_measurements": {"summary": "Barriers for holes were compared with 18 photoemission values from three groups, mostly of simple oxides on GaN. A change of insulator within one group's values was 0.63 eV off, against 1.03 eV for predicting no change, but among the metal oxides alone it was hardly better than predicting no change. Barriers for electrons failed the same check (1.6 eV off, no better than no change), and oxynitrides, the interface's own dipole and the other properties are unchecked.", "properties": {"barrier for holes": {"bar": "missed, with an error in a change of 0.63 eV, where 0.5 was allowed and predicting no change gives 1.03", "least_change_taken_as_resolved": "0.65 eV"}}, "failed": {"barrier for electrons": "an error in a change of 1.63 eV, against a bar of 0.50 and 1.60 for predicting no change"}}, "known_limit": "Against 12 measured cases on GaN and SiC, ten of this method's conduction edges were within about 0.8 eV, as often high as low. MgO's was about 3 eV too low, and that of an oxide of Al and Ti 1.5 eV too high. So a change in the barrier for electrons between insulators was no better than predicting none.", "caveats": ["By our own rule, a cell is partly crystallised if its cations' strongest Bragg peak is over half a perfect crystal's. Glassy ones have 0.15 to 0.4 of it, and some lie between.", "The hybrid's gaps of these glasses can miss those of real films by about 2 eV either way. Silica's is 9.9 eV against a measured 8.9 (Afanas'ev and Stesmans, 2000), and MgO's barriers on GaN are 2.3 eV for holes and 0.1 for electrons, against a measured 1.2 and 2.8 (Supardan and colleagues, 2019)."], "quench_ps": 13.8, "partly_crystallised": false, "strongest_bragg_peak_of_the_cations": 0.411, "barriers_ev": {"electrons": 1.931, "holes": 0.249}, "r2scan_gap_at_one_k_point_ev": 1.47, "largest_force_left_ev_angstrom": 0.125, "structure_from_learned_potential": {"lattice_angstrom": [[9.567, 5.524, 0.0], [-9.567, 5.524, 0.0], [0.0, 0.0, 48.538]], "sites_fractional": [["Ga", 0.994, 0.4906, 0.5797], ["Ga", 0.1684, 0.8355, 0.571], ["Ga", 0.0061, 0.0072, 0.581], ["Ga", 0.1774, 0.346, 0.5794], ["Ga", 0.34, 0.6711, 0.5712], ["Ga", 0.3294, 0.1667, 0.581], ["Ga", 0.5071, 0.5017, 0.5687], ["Ga", 0.6699, 0.832, 0.5785], ["Ga", 0.4991, 0.0012, 0.5825], ["Ga", 0.669, 0.3316, 0.5785], ["Ga", 0.8464, 0.6728, 0.5759], ["Ga", 0.8296, 0.1566, 0.58], ["N", 0.1665, 0.6637, 0.5662], ["N", 0.3359, 0.0032, 0.5652], ["N", 0.1698, 0.1748, 0.5658], ["N", 0.3419, 0.5072, 0.562], ["N", 0.5045, 0.8393, 0.565], ["N", 0.4995, 0.3299, 0.5652], ["N", 0.6758, 0.6676, 0.5634], ["N", 0.8365, 0.9948, 0.5649], ["N", 0.6641, 0.1636, 0.5657], ["N", 0.8346, 0.499, 0.5643], ["N", 0.007, 0.843, 0.5631], ["N", 0.0014, 0.3291, 0.566], ["Ga", 0.1645, 0.6645, 0.5234], ["Ga", 0.3365, 0.0029, 0.5245], ["Ga", 0.1665, 0.1671, 0.5257], ["Ga", 0.3318, 0.4987, 0.522], ["Ga", 0.5033, 0.8373, 0.5243], ["Ga", 0.4999, 0.3296, 0.524], ["Ga", 0.6699, 0.6695, 0.5231], ["Ga", 0.835, 0.0003, 0.5251], ["Ga", 0.6669, 0.1659, 0.5255], ["Ga", 0.833, 0.4991, 0.5245], ["Ga", 0.9996, 0.8358, 0.5233], ["Ga", 0.9992, 0.3313, 0.5256], ["N", 0.0, 0.5, 0.5114], ["N", 0.1667, 0.8333, 0.5114], ["N", 0.0, 0.0, 0.5114], ["N", 0.1667, 0.3333, 0.5114], ["N", 0.3333, 0.6667, 0.5114], ["N", 0.3333, 0.1667, 0.5114], ["N", 0.5, 0.5, 0.5114], ["N", 0.6667, 0.8333, 0.5114], ["N", 0.5, 0.0, 0.5114], ["N", 0.6667, 0.3333, 0.5114], ["N", 0.8333, 0.6667, 0.5114], ["N", 0.8333, 0.1667, 0.5114], ["Ga", 0.0, 0.5, 0.471], ["Ga", 0.1667, 0.8333, 0.471], ["Ga", 0.0, 0.0, 0.471], ["Ga", 0.1667, 0.3333, 0.471], ["Ga", 0.3333, 0.6667, 0.471], ["Ga", 0.3333, 0.1667, 0.471], ["Ga", 0.5, 0.5, 0.471], ["Ga", 0.6667, 0.8333, 0.471], ["Ga", 0.5, 0.0, 0.471], ["Ga", 0.6667, 0.3333, 0.471], ["Ga", 0.8333, 0.6667, 0.471], ["Ga", 0.8333, 0.1667, 0.471], ["N", 0.1667, 0.6667, 0.4579], ["N", 0.3333, 1.0, 0.4579], ["N", 0.1667, 0.1667, 0.4579], ["N", 0.3333, 0.5, 0.4579], ["N", 0.5, 0.8333, 0.4579], ["N", 0.5, 0.3333, 0.4579], ["N", 0.6667, 0.6667, 0.4579], ["N", 0.8333, 1.0, 0.4579], ["N", 0.6667, 0.1667, 0.4579], ["N", 0.8333, 0.5, 0.4579], ["N", 0.0, 0.8333, 0.4579], ["N", 1.0, 0.3333, 0.4579], ["Ga", 0.1667, 0.6667, 0.4175], ["Ga", 0.3333, 1.0, 0.4175], ["Ga", 0.1667, 0.1667, 0.4175], ["Ga", 0.3333, 0.5, 0.4175], ["Ga", 0.5, 0.8333, 0.4175], ["Ga", 0.5, 0.3333, 0.4175], ["Ga", 0.6667, 0.6667, 0.4175], ["Ga", 0.8333, 1.0, 0.4175], ["Ga", 0.6667, 0.1667, 0.4175], ["Ga", 0.8333, 0.5, 0.4175], ["Ga", 0.0, 0.8333, 0.4175], ["Ga", 1.0, 0.3333, 0.4175], ["N", 0.0, 0.5, 0.4043], ["N", 0.1667, 0.8333, 0.4043], ["N", 0.0, 0.0, 0.4043], ["N", 0.1667, 0.3333, 0.4043], ["N", 0.3333, 0.6667, 0.4043], ["N", 0.3333, 0.1667, 0.4043], ["N", 0.5, 0.5, 0.4043], ["N", 0.6667, 0.8333, 0.4043], ["N", 0.5, 0.0, 0.4043], ["N", 0.6667, 0.3333, 0.4043], ["N", 0.8333, 0.6667, 0.4043], ["N", 0.8333, 0.1667, 0.4043], ["Ga", 0.0, 0.5, 0.364], ["Ga", 0.1667, 0.8333, 0.364], ["Ga", 0.0, 0.0, 0.364], ["Ga", 0.1667, 0.3333, 0.364], ["Ga", 0.3333, 0.6667, 0.364], ["Ga", 0.3333, 0.1667, 0.364], ["Ga", 0.5, 0.5, 0.364], ["Ga", 0.6667, 0.8333, 0.364], ["Ga", 0.5, 0.0, 0.364], ["Ga", 0.6667, 0.3333, 0.364], ["Ga", 0.8333, 0.6667, 0.364], ["Ga", 0.8333, 0.1667, 0.364], ["N", 0.1667, 0.6667, 0.3508], ["N", 0.3333, 1.0, 0.3508], ["N", 0.1667, 0.1667, 0.3508], ["N", 0.3333, 0.5, 0.3508], ["N", 0.5, 0.8333, 0.3508], ["N", 0.5, 0.3333, 0.3508], ["N", 0.6667, 0.6667, 0.3508], ["N", 0.8333, 1.0, 0.3508], ["N", 0.6667, 0.1667, 0.3508], ["N", 0.8333, 0.5, 0.3508], ["N", 0.0, 0.8333, 0.3508], ["N", 1.0, 0.3333, 0.3508], ["H", 0.3333, 1.0, 0.3298], ["H", 0.1667, 0.1667, 0.3298], ["H", 0.3333, 0.5, 0.3298], ["H", 0.5, 0.8333, 0.3298], ["H", 0.6667, 0.6667, 0.3298], ["H", 0.6667, 0.1667, 0.3298], ["H", 0.8333, 0.5, 0.3298], ["H", 0.0, 0.8333, 0.3298], ["H", 1.0, 0.3333, 0.3298], ["Ga", 0.9902, 0.4919, 0.9982], ["Ga", 0.1843, 0.8325, 0.9967], ["Ga", 0.0012, 0.9985, 0.9984], ["Ga", 0.1775, 0.3507, 0.999], ["Ga", 0.3381, 0.6639, 0.9999], ["Ga", 0.3328, 0.1691, 0.9988], ["Ga", 0.5051, 0.4985, 0.999], ["Ga", 0.6577, 0.8468, 0.0019], ["Ga", 0.5177, 0.9969, 0.0017], ["Ga", 0.6628, 0.3261, 0.9997], ["Ga", 0.837, 0.6711, 0.0062], ["Ga", 0.8421, 0.1673, 0.9992], ["N", 0.1641, 0.6585, 0.0112], ["N", 0.3449, 0.0044, 0.0113], ["N", 0.1658, 0.1705, 0.0118], ["N", 0.345, 0.5039, 0.0142], ["N", 0.4898, 0.8256, 0.0173], ["N", 0.501, 0.3319, 0.0133], ["N", 0.6695, 0.6763, 0.0111], ["N", 0.8368, 0.9992, 0.0134], ["N", 0.6766, 0.1694, 0.0138], ["N", 0.8275, 0.4983, 0.013], ["N", 0.0117, 0.8345, 0.0116], ["N", 0.004, 0.3362, 0.0132], ["Ga", 0.1664, 0.6654, 0.0523], ["Ga", 0.335, 0.0008, 0.0525], ["Ga", 0.1668, 0.1682, 0.0525], ["Ga", 0.3344, 0.5005, 0.0537], ["Ga", 0.4981, 0.8321, 0.0557], ["Ga", 0.4998, 0.3328, 0.0533], ["Ga", 0.6648, 0.6675, 0.0536], ["Ga", 0.8346, 0.0008, 0.0534], ["Ga", 0.6683, 0.167, 0.0537], ["Ga", 0.833, 0.4978, 0.0539], ["Ga", 0.0041, 0.836, 0.0533], ["Ga", 0.0009, 0.3336, 0.0531], ["N", 0.0, 0.5, 0.0667], ["N", 0.1667, 0.8333, 0.0667], ["N", 0.0, 0.0, 0.0667], ["N", 0.1667, 0.3333, 0.0667], ["N", 0.3333, 0.6667, 0.0667], ["N", 0.3333, 0.1667, 0.0667], ["N", 0.5, 0.5, 0.0667], ["N", 0.6667, 0.8333, 0.0667], ["N", 0.5, 0.0, 0.0667], ["N", 0.6667, 0.3333, 0.0667], ["N", 0.8333, 0.6667, 0.0667], ["N", 0.8333, 0.1667, 0.0667], ["Ga", 0.0, 0.5, 0.107], ["Ga", 0.1667, 0.8333, 0.107], ["Ga", 0.0, 0.0, 0.107], ["Ga", 0.1667, 0.3333, 0.107], ["Ga", 0.3333, 0.6667, 0.107], ["Ga", 0.3333, 0.1667, 0.107], ["Ga", 0.5, 0.5, 0.107], ["Ga", 0.6667, 0.8333, 0.107], ["Ga", 0.5, 0.0, 0.107], ["Ga", 0.6667, 0.3333, 0.107], ["Ga", 0.8333, 0.6667, 0.107], ["Ga", 0.8333, 0.1667, 0.107], ["N", 0.1667, 0.6667, 0.1202], ["N", 0.3333, 1.0, 0.1202], ["N", 0.1667, 0.1667, 0.1202], ["N", 0.3333, 0.5, 0.1202], ["N", 0.5, 0.8333, 0.1202], ["N", 0.5, 0.3333, 0.1202], ["N", 0.6667, 0.6667, 0.1202], ["N", 0.8333, 1.0, 0.1202], ["N", 0.6667, 0.1667, 0.1202], ["N", 0.8333, 0.5, 0.1202], ["N", 0.0, 0.8333, 0.1202], ["N", 1.0, 0.3333, 0.1202], ["Ga", 0.1667, 0.6667, 0.1605], ["Ga", 0.3333, 1.0, 0.1605], ["Ga", 0.1667, 0.1667, 0.1605], ["Ga", 0.3333, 0.5, 0.1605], ["Ga", 0.5, 0.8333, 0.1605], ["Ga", 0.5, 0.3333, 0.1605], ["Ga", 0.6667, 0.6667, 0.1605], ["Ga", 0.8333, 1.0, 0.1605], ["Ga", 0.6667, 0.1667, 0.1605], ["Ga", 0.8333, 0.5, 0.1605], ["Ga", 0.0, 0.8333, 0.1605], ["Ga", 1.0, 0.3333, 0.1605], ["N", 0.0, 0.5, 0.1737], ["N", 0.1667, 0.8333, 0.1737], ["N", 0.0, 0.0, 0.1737], ["N", 0.1667, 0.3333, 0.1737], ["N", 0.3333, 0.6667, 0.1737], ["N", 0.3333, 0.1667, 0.1737], ["N", 0.5, 0.5, 0.1737], ["N", 0.6667, 0.8333, 0.1737], ["N", 0.5, 0.0, 0.1737], ["N", 0.6667, 0.3333, 0.1737], ["N", 0.8333, 0.6667, 0.1737], ["N", 0.8333, 0.1667, 0.1737], ["Ga", 0.0, 0.5, 0.214], ["Ga", 0.1667, 0.8333, 0.214], ["Ga", 0.0, 0.0, 0.214], ["Ga", 0.1667, 0.3333, 0.214], ["Ga", 0.3333, 0.6667, 0.214], ["Ga", 0.3333, 0.1667, 0.214], ["Ga", 0.5, 0.5, 0.214], ["Ga", 0.6667, 0.8333, 0.214], ["Ga", 0.5, 0.0, 0.214], ["Ga", 0.6667, 0.3333, 0.214], ["Ga", 0.8333, 0.6667, 0.214], ["Ga", 0.8333, 0.1667, 0.214], ["N", 0.1667, 0.6667, 0.2272], ["N", 0.3333, 1.0, 0.2272], ["N", 0.1667, 0.1667, 0.2272], ["N", 0.3333, 0.5, 0.2272], ["N", 0.5, 0.8333, 0.2272], ["N", 0.5, 0.3333, 0.2272], ["N", 0.6667, 0.6667, 0.2272], ["N", 0.8333, 1.0, 0.2272], ["N", 0.6667, 0.1667, 0.2272], ["N", 0.8333, 0.5, 0.2272], ["N", 0.0, 0.8333, 0.2272], ["N", 1.0, 0.3333, 0.2272], ["H", 0.3333, 1.0, 0.2482], ["H", 0.1667, 0.1667, 0.2482], ["H", 0.3333, 0.5, 0.2482], ["H", 0.5, 0.8333, 0.2482], ["H", 0.6667, 0.6667, 0.2482], ["H", 0.6667, 0.1667, 0.2482], ["H", 0.8333, 0.5, 0.2482], ["H", 0.0, 0.8333, 0.2482], ["H", 1.0, 0.3333, 0.2482], ["O", 0.8235, 0.6115, 0.8593], ["Ca", 0.6189, 0.9289, 0.6429], ["Ca", 0.7647, 0.0386, 0.8312], ["Ca", 0.8088, 0.6275, 0.8124], ["Ca", 0.3695, 0.8625, 0.6779], ["O", 0.3208, 0.1595, 0.6179], ["O", 0.1387, 0.6246, 0.8573], ["O", 0.3179, 0.1834, 0.9609], ["Zr", 0.2265, 0.8132, 0.876], ["O", 0.0366, 0.7501, 0.7989], ["O", 0.9084, 0.7024, 0.6116], ["Ca", 0.4135, 0.6147, 0.7014], ["O", 0.172, 0.1457, 0.7927], ["O", 0.7294, 0.7846, 0.8013], ["Ca", 0.4192, 0.0481, 0.7325], ["Ca", 0.1741, 0.2301, 0.6414], ["Ca", 0.4608, 0.8992, 0.9367], ["O", 0.8235, 0.2277, 0.8598], ["O", 0.3831, 0.3931, 0.6685], ["Ca", 0.7785, 0.9627, 0.9413], ["O", 0.2934, 0.5276, 0.8175], ["O", 0.6374, 0.2806, 0.9623], ["O", 0.6959, 0.3555, 0.908], ["O", 0.3048, 0.6022, 0.9089], ["O", 0.056, 0.0871, 0.9051], ["Ca", 0.9413, 0.0214, 0.7787], ["O", 0.2686, 0.3906, 0.7241], ["O", 0.3821, 0.6892, 0.9627], ["O", 0.1634, 0.7424, 0.6568], ["O", 0.1646, 0.5595, 0.6976], ["O", 0.7905, 0.1036, 0.6153], ["Ca", 0.7228, 0.312, 0.7068], ["O", 0.4621, 0.9782, 0.619], ["Ca", 0.2855, 0.471, 0.7702], ["O", 0.1395, 0.2747, 0.8604], ["O", 0.6399, 0.1396, 0.744], ["O", 0.4178, 0.7015, 0.6579], ["O", 0.7645, 0.9013, 0.6765], ["Zr", 0.4921, 0.3001, 0.9365], ["Zr", 0.3333, 0.2633, 0.6987], ["Ca", 0.9031, 0.468, 0.8749], ["O", 0.6401, 0.1231, 0.6733], ["Ca", 0.5615, 0.9765, 0.7823], ["Ca", 0.1654, 0.9689, 0.9367], ["Ca", 0.1542, 0.5928, 0.942], ["O", 0.2288, 0.8346, 0.9599], ["Zr", 0.9604, 0.1813, 0.8811], ["O", 0.9016, 0.266, 0.7186], ["O", 0.5751, 0.5889, 0.7256], ["Ca", 0.1648, 0.6361, 0.8097], ["O", 0.6183, 0.9499, 0.9732], ["O", 0.45, 0.7256, 0.7756], ["Ca", 0.6482, 0.7519, 0.7562], ["Ca", 0.2702, 0.1721, 0.8796], ["O", 0.3495, 0.9413, 0.7738], ["O", 0.8802, 0.1837, 0.9617], ["O", 0.0595, 0.3309, 0.6614], ["Ca", 0.8469, 0.262, 0.647], ["O", 0.319, 0.0863, 0.6775], ["O", 0.9592, 0.7863, 0.6739], ["O", 0.9755, 0.4775, 0.6166], ["Zr", 0.5139, 0.6779, 0.8147], ["Ca", 0.8296, 0.8275, 0.639], ["Ca", 0.5809, 0.8226, 0.8781], ["Ca", 0.0923, 0.214, 0.9439], ["Ca", 0.8459, 0.2987, 0.7659], ["O", 0.5993, 0.7578, 0.9223], ["O", 0.8382, 0.932, 0.7385], ["O", 0.8314, 0.9705, 0.8692], ["O", 0.5122, 0.6185, 0.8553], ["O", 0.9747, 0.3347, 0.9096], ["O", 0.7831, 0.4698, 0.7774], ["Zr", 0.434, 0.5788, 0.9349], ["Ca", 0.4965, 0.1714, 0.6438], ["O", 0.2094, 0.4162, 0.9627], ["O", 0.1138, 0.5368, 0.7672], ["O", 0.0909, 0.7843, 0.9045], ["O", 0.1205, 0.1709, 0.6921], ["O", 0.1584, 0.8027, 0.7199], ["Zr", 0.8197, 0.5262, 0.6349], ["Ca", 0.9505, 0.8436, 0.8747], ["O", 0.0238, 0.0071, 0.6184], ["O", 0.2478, 0.4222, 0.6134], ["O", 0.1854, 0.9437, 0.855], ["O", 0.427, 0.9012, 0.8879], ["Ca", 0.7323, 0.6452, 0.694], ["O", 0.4924, 0.2741, 0.7211], ["Ca", 0.4794, 0.5648, 0.6358], ["O", 0.5221, 0.4861, 0.9615], ["Ca", 0.962, 0.9552, 0.7016], ["O", 0.8584, 0.5665, 0.7172], ["O", 0.5425, 0.8698, 0.8284], ["O", 0.8719, 0.4653, 0.6688], ["Ca", 0.2103, 0.9703, 0.8046], ["O", 0.4322, 0.4107, 0.9107], ["Ca", 0.1568, 0.9305, 0.6433], ["Ca", 0.2679, 0.5113, 0.8658], ["Zr", 0.0869, 0.3464, 0.7022], ["O", 0.8095, 0.1129, 0.7895], ["Zr", 0.0365, 0.6637, 0.692], ["Ca", 0.5942, 0.4808, 0.8738], ["O", 0.6752, 0.3444, 0.6166], ["O", 0.4968, 0.4987, 0.7913], ["O", 0.987, 0.984, 0.9608], ["O", 0.3956, 0.1276, 0.9126], ["Ca", 0.9761, 0.6379, 0.758], ["Ca", 0.29, 0.7445, 0.7473], ["Ca", 0.3245, 0.3218, 0.8206], ["Zr", 0.8042, 0.2869, 0.9364], ["Ca", 0.5872, 0.4308, 0.7563], ["O", 0.4534, 0.2815, 0.8522], ["Ca", 0.5775, 0.1472, 0.8831], ["Ca", 0.7072, 0.0172, 0.7119], ["O", 0.9424, 0.4672, 0.9611], ["Ca", 0.1774, 0.5529, 0.6448], ["O", 0.4673, 0.8459, 0.7166], ["O", 0.6842, 0.5809, 0.6494], ["O", 0.6335, 0.7727, 0.6136], ["O", 0.6908, 0.0915, 0.9184]]}, "structure_after_r2scan": {"lattice_angstrom": [[9.567, 5.524, 0.0], [-9.567, 5.524, 0.0], [0.0, 0.0, 48.538]], "sites_fractional": [["Ga", 0.99, 0.4908, 0.5803], ["Ga", 0.1679, 0.836, 0.5717], ["Ga", 0.0016, 0.0063, 0.5814], ["Ga", 0.1731, 0.3464, 0.5795], ["Ga", 0.3376, 0.6696, 0.5727], ["Ga", 0.3249, 0.1663, 0.5813], ["Ga", 0.5051, 0.5022, 0.5698], ["Ga", 0.6644, 0.8314, 0.579], ["Ga", 0.4956, 0.0018, 0.5824], ["Ga", 0.6663, 0.3316, 0.579], ["Ga", 0.8432, 0.6735, 0.5765], ["Ga", 0.825, 0.1552, 0.5804], ["N", 0.1642, 0.6632, 0.5663], ["N", 0.3333, 0.0043, 0.565], ["N", 0.1654, 0.1744, 0.5659], ["N", 0.3396, 0.5063, 0.5623], ["N", 0.5002, 0.839, 0.565], ["N", 0.497, 0.33, 0.5655], ["N", 0.673, 0.6685, 0.5636], ["N", 0.8323, 0.9938, 0.5651], ["N", 0.6618, 0.1644, 0.5657], ["N", 0.8314, 0.4997, 0.5644], ["N", 0.0056, 0.8426, 0.5636], ["N", 0.997, 0.3293, 0.5663], ["Ga", 0.1645, 0.6644, 0.5239], ["Ga", 0.3361, 0.003, 0.5248], ["Ga", 0.1658, 0.1671, 0.5259], ["Ga", 0.332, 0.4989, 0.5225], ["Ga", 0.5023, 0.8368, 0.5246], ["Ga", 0.4996, 0.3299, 0.5245], ["Ga", 0.6695, 0.6693, 0.5236], ["Ga", 0.8343, 0.0001, 0.5255], ["Ga", 0.6665, 0.166, 0.5258], ["Ga", 0.8326, 0.4991, 0.5248], ["Ga", 0.9996, 0.8359, 0.5238], ["Ga", 0.9986, 0.3313, 0.5259], ["N", 0.0, 0.5, 0.5114], ["N", 0.1667, 0.8333, 0.5114], ["N", 0.0, 0.0, 0.5114], ["N", 0.1667, 0.3333, 0.5114], ["N", 0.3333, 0.6667, 0.5114], ["N", 0.3333, 0.1667, 0.5114], ["N", 0.5, 0.5, 0.5114], ["N", 0.6667, 0.8333, 0.5114], ["N", 0.5, 0.0, 0.5114], ["N", 0.6667, 0.3333, 0.5114], ["N", 0.8333, 0.6667, 0.5114], ["N", 0.8333, 0.1667, 0.5114], ["Ga", 0.0, 0.5, 0.471], ["Ga", 0.1667, 0.8333, 0.471], ["Ga", 0.0, 0.0, 0.471], ["Ga", 0.1667, 0.3333, 0.471], ["Ga", 0.3333, 0.6667, 0.471], ["Ga", 0.3333, 0.1667, 0.471], ["Ga", 0.5, 0.5, 0.471], ["Ga", 0.6667, 0.8333, 0.471], ["Ga", 0.5, 0.0, 0.471], ["Ga", 0.6667, 0.3333, 0.471], ["Ga", 0.8333, 0.6667, 0.471], ["Ga", 0.8333, 0.1667, 0.471], ["N", 0.1667, 0.6667, 0.4579], ["N", 0.3333, 1.0, 0.4579], ["N", 0.1667, 0.1667, 0.4579], ["N", 0.3333, 0.5, 0.4579], ["N", 0.5, 0.8333, 0.4579], ["N", 0.5, 0.3333, 0.4579], ["N", 0.6667, 0.6667, 0.4579], ["N", 0.8333, 1.0, 0.4579], ["N", 0.6667, 0.1667, 0.4579], ["N", 0.8333, 0.5, 0.4579], ["N", 0.0, 0.8333, 0.4579], ["N", 1.0, 0.3333, 0.4579], ["Ga", 0.1667, 0.6667, 0.4175], ["Ga", 0.3333, 1.0, 0.4175], ["Ga", 0.1667, 0.1667, 0.4175], ["Ga", 0.3333, 0.5, 0.4175], ["Ga", 0.5, 0.8333, 0.4175], ["Ga", 0.5, 0.3333, 0.4175], ["Ga", 0.6667, 0.6667, 0.4175], ["Ga", 0.8333, 1.0, 0.4175], ["Ga", 0.6667, 0.1667, 0.4175], ["Ga", 0.8333, 0.5, 0.4175], ["Ga", 0.0, 0.8333, 0.4175], ["Ga", 1.0, 0.3333, 0.4175], ["N", 0.0, 0.5, 0.4043], ["N", 0.1667, 0.8333, 0.4043], ["N", 0.0, 0.0, 0.4043], ["N", 0.1667, 0.3333, 0.4043], ["N", 0.3333, 0.6667, 0.4043], ["N", 0.3333, 0.1667, 0.4043], ["N", 0.5, 0.5, 0.4043], ["N", 0.6667, 0.8333, 0.4043], ["N", 0.5, 0.0, 0.4043], ["N", 0.6667, 0.3333, 0.4043], ["N", 0.8333, 0.6667, 0.4043], ["N", 0.8333, 0.1667, 0.4043], ["Ga", 0.0, 0.5, 0.364], ["Ga", 0.1667, 0.8333, 0.364], ["Ga", 0.0, 0.0, 0.364], ["Ga", 0.1667, 0.3333, 0.364], ["Ga", 0.3333, 0.6667, 0.364], ["Ga", 0.3333, 0.1667, 0.364], ["Ga", 0.5, 0.5, 0.364], ["Ga", 0.6667, 0.8333, 0.364], ["Ga", 0.5, 0.0, 0.364], ["Ga", 0.6667, 0.3333, 0.364], ["Ga", 0.8333, 0.6667, 0.364], ["Ga", 0.8333, 0.1667, 0.364], ["N", 0.1667, 0.6667, 0.3508], ["N", 0.3333, 1.0, 0.3508], ["N", 0.1667, 0.1667, 0.3508], ["N", 0.3333, 0.5, 0.3508], ["N", 0.5, 0.8333, 0.3508], ["N", 0.5, 0.3333, 0.3508], ["N", 0.6667, 0.6667, 0.3508], ["N", 0.8333, 1.0, 0.3508], ["N", 0.6667, 0.1667, 0.3508], ["N", 0.8333, 0.5, 0.3508], ["N", 0.0, 0.8333, 0.3508], ["N", 1.0, 0.3333, 0.3508], ["H", 0.3333, 1.0, 0.3298], ["H", 0.1667, 0.1667, 0.3298], ["H", 0.3333, 0.5, 0.3298], ["H", 0.5, 0.8333, 0.3298], ["H", 0.6667, 0.6667, 0.3298], ["H", 0.6667, 0.1667, 0.3298], ["H", 0.8333, 0.5, 0.3298], ["H", 0.0, 0.8333, 0.3298], ["H", 1.0, 0.3333, 0.3298], ["Ga", 0.9892, 0.4902, 0.9978], ["Ga", 0.1781, 0.8322, 0.9977], ["Ga", 0.9976, 0.9989, 0.9985], ["Ga", 0.1784, 0.3442, 0.999], ["Ga", 0.3307, 0.6621, 0.0004], ["Ga", 0.332, 0.166, 0.9994], ["Ga", 0.5018, 0.4967, 0.9985], ["Ga", 0.6545, 0.844, 0.002], ["Ga", 0.5142, 0.9939, 0.0019], ["Ga", 0.6593, 0.3251, 0.9997], ["Ga", 0.8346, 0.6691, 0.0059], ["Ga", 0.8385, 0.1661, 0.9996], ["N", 0.1588, 0.6579, 0.012], ["N", 0.3428, 0.0016, 0.0119], ["N", 0.1648, 0.167, 0.0124], ["N", 0.3422, 0.5031, 0.0141], ["N", 0.4866, 0.8225, 0.0176], ["N", 0.4989, 0.3316, 0.0135], ["N", 0.667, 0.6739, 0.0113], ["N", 0.8328, 0.9982, 0.0137], ["N", 0.6732, 0.1676, 0.0138], ["N", 0.8259, 0.4966, 0.0128], ["N", 0.0072, 0.8343, 0.012], ["N", 0.0045, 0.3345, 0.0127], ["Ga", 0.1656, 0.6652, 0.0524], ["Ga", 0.335, 0.0005, 0.0526], ["Ga", 0.1665, 0.1676, 0.0526], ["Ga", 0.3343, 0.5005, 0.0534], ["Ga", 0.4977, 0.8318, 0.0557], ["Ga", 0.4994, 0.3329, 0.0532], ["Ga", 0.6643, 0.6673, 0.0533], ["Ga", 0.8341, 0.0007, 0.0534], ["Ga", 0.6679, 0.1669, 0.0536], ["Ga", 0.8328, 0.4977, 0.0536], ["Ga", 0.0034, 0.8358, 0.0533], ["Ga", 0.0013, 0.3338, 0.0527], ["N", 0.0, 0.5, 0.0667], ["N", 0.1667, 0.8333, 0.0667], ["N", 0.0, 0.0, 0.0667], ["N", 0.1667, 0.3333, 0.0667], ["N", 0.3333, 0.6667, 0.0667], ["N", 0.3333, 0.1667, 0.0667], ["N", 0.5, 0.5, 0.0667], ["N", 0.6667, 0.8333, 0.0667], ["N", 0.5, 0.0, 0.0667], ["N", 0.6667, 0.3333, 0.0667], ["N", 0.8333, 0.6667, 0.0667], ["N", 0.8333, 0.1667, 0.0667], ["Ga", 0.0, 0.5, 0.107], ["Ga", 0.1667, 0.8333, 0.107], ["Ga", 0.0, 0.0, 0.107], ["Ga", 0.1667, 0.3333, 0.107], ["Ga", 0.3333, 0.6667, 0.107], ["Ga", 0.3333, 0.1667, 0.107], ["Ga", 0.5, 0.5, 0.107], ["Ga", 0.6667, 0.8333, 0.107], ["Ga", 0.5, 0.0, 0.107], ["Ga", 0.6667, 0.3333, 0.107], ["Ga", 0.8333, 0.6667, 0.107], ["Ga", 0.8333, 0.1667, 0.107], ["N", 0.1667, 0.6667, 0.1202], ["N", 0.3333, 1.0, 0.1202], ["N", 0.1667, 0.1667, 0.1202], ["N", 0.3333, 0.5, 0.1202], ["N", 0.5, 0.8333, 0.1202], ["N", 0.5, 0.3333, 0.1202], ["N", 0.6667, 0.6667, 0.1202], ["N", 0.8333, 1.0, 0.1202], ["N", 0.6667, 0.1667, 0.1202], ["N", 0.8333, 0.5, 0.1202], ["N", 0.0, 0.8333, 0.1202], ["N", 1.0, 0.3333, 0.1202], ["Ga", 0.1667, 0.6667, 0.1605], ["Ga", 0.3333, 1.0, 0.1605], ["Ga", 0.1667, 0.1667, 0.1605], ["Ga", 0.3333, 0.5, 0.1605], ["Ga", 0.5, 0.8333, 0.1605], ["Ga", 0.5, 0.3333, 0.1605], ["Ga", 0.6667, 0.6667, 0.1605], ["Ga", 0.8333, 1.0, 0.1605], ["Ga", 0.6667, 0.1667, 0.1605], ["Ga", 0.8333, 0.5, 0.1605], ["Ga", 0.0, 0.8333, 0.1605], ["Ga", 1.0, 0.3333, 0.1605], ["N", 0.0, 0.5, 0.1737], ["N", 0.1667, 0.8333, 0.1737], ["N", 0.0, 0.0, 0.1737], ["N", 0.1667, 0.3333, 0.1737], ["N", 0.3333, 0.6667, 0.1737], ["N", 0.3333, 0.1667, 0.1737], ["N", 0.5, 0.5, 0.1737], ["N", 0.6667, 0.8333, 0.1737], ["N", 0.5, 0.0, 0.1737], ["N", 0.6667, 0.3333, 0.1737], ["N", 0.8333, 0.6667, 0.1737], ["N", 0.8333, 0.1667, 0.1737], ["Ga", 0.0, 0.5, 0.214], ["Ga", 0.1667, 0.8333, 0.214], ["Ga", 0.0, 0.0, 0.214], ["Ga", 0.1667, 0.3333, 0.214], ["Ga", 0.3333, 0.6667, 0.214], ["Ga", 0.3333, 0.1667, 0.214], ["Ga", 0.5, 0.5, 0.214], ["Ga", 0.6667, 0.8333, 0.214], ["Ga", 0.5, 0.0, 0.214], ["Ga", 0.6667, 0.3333, 0.214], ["Ga", 0.8333, 0.6667, 0.214], ["Ga", 0.8333, 0.1667, 0.214], ["N", 0.1667, 0.6667, 0.2272], ["N", 0.3333, 1.0, 0.2272], ["N", 0.1667, 0.1667, 0.2272], ["N", 0.3333, 0.5, 0.2272], ["N", 0.5, 0.8333, 0.2272], ["N", 0.5, 0.3333, 0.2272], ["N", 0.6667, 0.6667, 0.2272], ["N", 0.8333, 1.0, 0.2272], ["N", 0.6667, 0.1667, 0.2272], ["N", 0.8333, 0.5, 0.2272], ["N", 0.0, 0.8333, 0.2272], ["N", 1.0, 0.3333, 0.2272], ["H", 0.3333, 1.0, 0.2482], ["H", 0.1667, 0.1667, 0.2482], ["H", 0.3333, 0.5, 0.2482], ["H", 0.5, 0.8333, 0.2482], ["H", 0.6667, 0.6667, 0.2482], ["H", 0.6667, 0.1667, 0.2482], ["H", 0.8333, 0.5, 0.2482], ["H", 0.0, 0.8333, 0.2482], ["H", 1.0, 0.3333, 0.2482], ["O", 0.794, 0.6008, 0.8606], ["Ca", 0.6018, 0.9252, 0.6433], ["Ca", 0.7327, 0.0101, 0.8306], ["Ca", 0.7786, 0.6234, 0.8136], ["Ca", 0.3554, 0.8708, 0.6774], ["O", 0.3064, 0.1589, 0.6179], ["O", 0.1038, 0.6078, 0.859], ["O", 0.3204, 0.1726, 0.962], ["Zr", 0.1985, 0.8004, 0.8761], ["O", 0.0062, 0.7377, 0.8002], ["O", 0.8939, 0.704, 0.6126], ["Ca", 0.385, 0.6173, 0.7029], ["O", 0.1371, 0.1313, 0.7941], ["O", 0.6958, 0.7798, 0.8036], ["Ca", 0.3965, 0.0482, 0.7325], ["Ca", 0.1539, 0.2282, 0.6413], ["Ca", 0.4496, 0.8863, 0.9373], ["O", 0.7876, 0.2052, 0.8603], ["O", 0.3588, 0.3878, 0.6685], ["Ca", 0.7621, 0.9512, 0.9399], ["O", 0.2572, 0.5177, 0.8177], ["O", 0.6298, 0.2805, 0.9626], ["O", 0.6742, 0.343, 0.9084], ["O", 0.2694, 0.5787, 0.9099], ["O", 0.0244, 0.0714, 0.9052], ["Ca", 0.9168, 0.0248, 0.7784], ["O", 0.2413, 0.3815, 0.7243], ["O", 0.3477, 0.6779, 0.9629], ["O", 0.1434, 0.741, 0.6589], ["O", 0.1351, 0.55, 0.6983], ["O", 0.7784, 0.0988, 0.6153], ["Ca", 0.6987, 0.3069, 0.707], ["O", 0.4517, 0.9792, 0.6186], ["Ca", 0.2575, 0.471, 0.7697], ["O", 0.1071, 0.2592, 0.8601], ["O", 0.6153, 0.1384, 0.744], ["O", 0.3989, 0.7012, 0.659], ["O", 0.7403, 0.8932, 0.6769], ["Zr", 0.4804, 0.2963, 0.9357], ["Zr", 0.3091, 0.259, 0.6988], ["Ca", 0.8682, 0.4507, 0.8748], ["O", 0.6162, 0.114, 0.6729], ["Ca", 0.5304, 0.9738, 0.7833], ["Ca", 0.1561, 0.9741, 0.9369], ["Ca", 0.1308, 0.6225, 0.9386], ["O", 0.2105, 0.8366, 0.9608], ["Zr", 0.9279, 0.1634, 0.8803], ["O", 0.8771, 0.256, 0.7189], ["O", 0.5474, 0.5893, 0.7264], ["Ca", 0.1089, 0.6037, 0.8113], ["O", 0.6086, 0.9389, 0.9732], ["O", 0.4203, 0.7225, 0.7759], ["Ca", 0.6218, 0.7479, 0.7579], ["Ca", 0.2422, 0.1605, 0.8791], ["O", 0.3239, 0.9464, 0.7739], ["O", 0.8616, 0.1764, 0.9619], ["O", 0.0376, 0.3257, 0.6613], ["Ca", 0.8257, 0.2578, 0.6467], ["O", 0.3009, 0.0797, 0.6783], ["O", 0.9312, 0.7753, 0.6744], ["O", 0.9642, 0.4805, 0.6169], ["Zr", 0.476, 0.6682, 0.8151], ["Ca", 0.8109, 0.8243, 0.6395], ["Ca", 0.5491, 0.8047, 0.879], ["Ca", 0.0633, 0.2165, 0.9414], ["Ca", 0.8157, 0.2925, 0.7665], ["O", 0.5642, 0.7482, 0.924], ["O", 0.8107, 0.9251, 0.7391], ["O", 0.797, 0.9504, 0.8706], ["O", 0.4769, 0.6049, 0.8554], ["O", 0.9483, 0.3158, 0.9092], ["O", 0.7521, 0.4645, 0.7792], ["Zr", 0.3979, 0.5579, 0.9363], ["Ca", 0.4793, 0.1706, 0.644], ["O", 0.2209, 0.3948, 0.9625], ["O", 0.0802, 0.528, 0.7675], ["O", 0.0743, 0.7688, 0.9071], ["O", 0.0958, 0.1608, 0.6919], ["O", 0.111, 0.7866, 0.7233], ["Zr", 0.8053, 0.5262, 0.6356], ["Ca", 0.9213, 0.8315, 0.8763], ["O", 0.008, 0.0057, 0.6188], ["O", 0.2348, 0.4253, 0.6136], ["O", 0.1523, 0.9307, 0.8567], ["O", 0.396, 0.8849, 0.8892], ["Ca", 0.7019, 0.6366, 0.6944], ["O", 0.4691, 0.2749, 0.7211], ["Ca", 0.4591, 0.5622, 0.6372], ["O", 0.5173, 0.486, 0.9611], ["Ca", 0.9357, 0.9458, 0.7027], ["O", 0.8255, 0.5533, 0.7174], ["O", 0.5068, 0.8586, 0.8297], ["O", 0.8517, 0.4589, 0.6691], ["Ca", 0.1791, 0.9593, 0.8051], ["O", 0.4102, 0.4016, 0.9111], ["Ca", 0.1325, 0.9253, 0.6456], ["Ca", 0.2342, 0.496, 0.8664], ["Zr", 0.0614, 0.3372, 0.7021], ["O", 0.7779, 0.1062, 0.7903], ["Zr", 0.0096, 0.6543, 0.6934], ["Ca", 0.5603, 0.4699, 0.8729], ["O", 0.6663, 0.3411, 0.617], ["O", 0.4639, 0.495, 0.7909], ["O", 0.9787, 0.9878, 0.9612], ["O", 0.3759, 0.1253, 0.9116], ["Ca", 0.9426, 0.6312, 0.7585], ["Ca", 0.2582, 0.7458, 0.7496], ["Ca", 0.2893, 0.3125, 0.8201], ["Zr", 0.7855, 0.2771, 0.9366], ["Ca", 0.559, 0.4278, 0.7568], ["O", 0.4173, 0.2751, 0.8512], ["Ca", 0.5541, 0.1301, 0.8839], ["Ca", 0.6817, 0.0118, 0.7126], ["O", 0.9401, 0.463, 0.9608], ["Ca", 0.1575, 0.5515, 0.6464], ["O", 0.4339, 0.8463, 0.7175], ["O", 0.6626, 0.5713, 0.6493], ["O", 0.615, 0.7671, 0.6135], ["O", 0.6674, 0.0808, 0.9196]]}, "definitions": "The barrier for holes is the channel's valence edge less the insulator's, and that for electrons is the insulator's conduction edge less the channel's. By our own rule, the glass's valence edge passes over one filled level for every 20 anions, which in oxides usually puts it 0.2 to 0.7 eV under the highest, and with nitrogen can put it further. Its conduction edge passes over up to as many empty levels that are spread over fewer than ten atoms.", "run_times": ["r²SCAN and HSE06 on the channel's crystal (4 atoms): 11 s on 16 vCPUs (Intel Xeon).", "melt, quench and vibrations of the glass with PET-MAD, 6 runs (110 atoms): 1,122 to 1,325 s each on 4 vCPUs (Intel Xeon).", "r²SCAN relaxation of the glass in the DFT code, 6 runs (110 atoms): 124 to 864 s each on 16 vCPUs (AMD EPYC, Intel Xeon).", "levels of the glass in the DFT code, once with HSE06 and twice with dielectric-dependent PBE0, 6 runs (110 atoms): 253 to 514 s each on 16 vCPUs (AMD EPYC, Intel Xeon).", "melt and quench of the insulator on the channel with PET-MAD, 10 runs (287 atoms): 592 to 1,613 s each on 16 vCPUs (AMD EPYC, Intel Xeon).", "r²SCAN relaxation of the stack in the DFT code, 10 runs (377 atoms): 356 to 778 s each on 16 vCPUs (AMD EPYC, Intel Xeon)."]}